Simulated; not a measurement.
{"formula": "WMo2Te4Se2", "space_group": "P3m1", "property": "effective masses", "method": {"name": "r²SCAN+rVV10 without spin–orbit coupling or phonons, as the bare bands' conductivity masses, averaged over each edge's carriers at 300 K", "program": "The DFT code and BoltzTraP2 26.3.1", "known_error": "In our tests on two lead chalcogenides, of whose gaps spin–orbit coupling takes much, masses without it were about four times the measured ones or more."}, "notes": ["A carrier's mass is the harmonic mean over directions.", "The distance to the next band is the least at one k-point, among the states within 0.1 eV of the edge.", "Values are capped at 50 mₑ. A heavier mass is only rough, and the interpolation's noise can make it far too light.", "The remaining notes are on the crystal's structure and ground state.", "With spin–orbit coupling a gap in r²SCAN+rVV10 is usually too narrow, so it needn't be nearer the real one than the gap without."], "caution": "Some of these results are doubtful; see the notes after them.", "values": {"electron_mass_mₑ": 0.68, "electron_masses_by_direction_mₑ": {"in the ab plane": 0.46, "along c": "over 50"}, "electron_density_of_states_mass_mₑ": 1.5, "effective_density_of_conduction_states_at_300_K_per_cm3": 4.4e+19, "conduction_bottom_at": "H", "distance_to_the_next_conduction_band_eV": 0.92, "hole_mass_mₑ": 0.84, "hole_masses_by_direction_mₑ": {"in the ab plane": 0.56, "along c": "over 50"}, "hole_density_of_states_mass_mₑ": 1.5, "effective_density_of_valence_states_at_300_K_per_cm3": 4.8e+19, "valence_top_at": "H", "distance_to_the_next_valence_band_eV": 0.15}, "structure": {"cell": {"a": 3.457, "c": 21.42}, "sites": [["W", "1a", 0, 0, 0], ["Mo", "1b", "1/3", "2/3", 0.3167], ["Mo", "1b", "1/3", "2/3", 0.6646], ["Te", "1a", 0, 0, 0.5794], ["Te", "1a", 0, 0, 0.7499], ["Te", "1b", "1/3", "2/3", 0.0855], ["Te", "1b", "1/3", "2/3", 0.9144], ["Se", "1a", 0, 0, 0.2415], ["Se", "1a", 0, 0, 0.3919]], "relaxed_in": "r²SCAN+rVV10", "starting_structure": "a calculated one from the Alexandria database"}, "ground_state": {"method": "r²SCAN+rVV10", "program": "dft", "energy_above_hull_meV_per_atom": 65, "magnetic_order": "none"}, "notes_on_the_results": {"notes": ["Spin–orbit coupling, which is left out, takes much of HSE06's gap, so the real masses may be far from these, and even several times lighter.", "Electrons, whose edge lies at H: 0.46 mₑ in the ab plane and over 100000 along c, with a harmonic mean of 0.68. Their density-of-states mass, with all bands and valleys, is 1.45 mₑ. At the edge's own wavevector, the next band lies 0.99 eV higher. Among the states within 0.1 eV of the edge, that vertical distance falls to about 0.92 eV.", "Holes, whose edge lies at H: 0.56 mₑ in the ab plane and 150 along c, with a harmonic mean of 0.84. Their density-of-states mass, with all bands and valleys, is 1.53 mₑ. At the edge's own wavevector, the next band lies 0.18 eV lower. Among the states within 0.1 eV of the edge, that vertical distance falls to about 0.15 eV.", "Spin–orbit coupling may invert these bands, which would make these masses false.", "The remaining notes are on the crystal's structure and ground state.", "Another structure of this formula, one from the Materials Project in space group P3m1 too but with its atoms arranged differently, lies 24 meV per atom below the crystal.", "In r²SCAN+rVV10, a gap as narrow as this crystal's is often half the real one, or less."]}, "run_times": {"this_property": ["r²SCAN+rVV10 single point with band energies, 2 runs (9 atoms, 144 k-points): 12 s (bands at 1 k-point) and 19 s (bands at 38 k-points) on 4 vCPUs (Intel Xeon).", "r²SCAN+rVV10 single point with band energies, 4 runs (9 atoms, 144 k-points): from 9 s (bands at 76 k-points) to 31 s (bands at 320 k-points) on 16 vCPUs (AMD EPYC), summing to 82 s.", "BoltzTraP2, band interpolation and Boltzmann transport (9 atoms, 3 bands, 156 irreducible k-points): 3 s on 4 vCPUs (Intel Xeon).", "Together these used 24 vCPU-minutes."]}}